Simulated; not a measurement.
{"formula": "Sr2CoO4", "space_group": "Pmmn", "property": "band gap", "method": {"name": "HSE06, without phonons or spin–orbit coupling", "program": "dft", "known_error": "In our tests HSE06 and r²SCAN disagreed on which magnets are half-metals, as on Co₂MnSi and Co₂FeSi, and we have no test of one spin's gap against measurement."}, "notes": ["HSE06 exaggerates a metal's splitting of the spins, and can make a half-metal of one that really has no such gap, or no moments.", "The calculation keeps the crystal's symmetry, so it could miss a gap that needs orbitals or charges to order, or atoms to pair.", "The remaining notes are on the crystal's structure and ground state.", "r²SCAN+U can choose the wrong magnetic order, or give one to a crystal that really has none."], "caution": "The crystal's structure or ground state is in some doubt; see the notes after the results.", "values": {"band_gap_eV": 0.0, "gap_of_one_spin_eV": 2.16, "sizes_of_the_largest_moments_within_atomic_spheres_μB": {"Co": 2.8, "O": 0.18}}, "structure": {"origin_choice": 2, "cell": {"a": 3.905, "b": 12.344, "c": 7.621}, "sites": [["Sr", "4e", 0.25, 0.6088, 0.1206], ["Sr", "4e", 0.25, 0.6082, 0.6289], ["Co", "2a", 0.25, 0.25, 0.1257], ["Co", "2a", 0.25, 0.25, 0.6249], ["O", "2a", 0.25, 0.25, 0.3597], ["O", "2a", 0.25, 0.25, 0.8912], ["O", "2b", 0.25, 0.75, 0.3757], ["O", "2b", 0.25, 0.75, 0.8739], ["O", "4e", 0.25, 0.09, 0.1265], ["O", "4e", 0.25, 0.0974, 0.6242]], "relaxed_in": "r²SCAN+U (U = 2.3 eV on Co)", "starting_structure": "a calculated one from the Materials Project"}, "ground_state": {"method": "r²SCAN+U", "program": "dft", "energy_above_hull_meV_per_atom": 6, "band_gap_eV": 0.0, "magnetic_order": "ferromagnetic", "kind_of_order_is_decided_in_this_method": false}, "notes_on_the_results": {"notes": ["It is a half-metal in HSE06: the minority spin has a gap of 2.16 eV, with the Fermi level about 1.1 eV above the gap's lower edge.", "HSE06 was started in more than one way, since it can stay in whichever state of an open shell it begins with.", "The run that is given began from larger moments than r²SCAN+U's, with a U on the d or f orbitals in its semilocal first stage alone.", "It ends 19 meV per atom below the state that HSE06 reaches from r²SCAN+U's moments alone, on the same structure.", "In r²SCAN+U it is a half-metal too.", "The remaining notes are on the crystal's structure and ground state.", "Another structure of this formula, one from the Materials Project in space group C2/m, lies 5 meV per atom below the crystal.", "The magnetic order is undecided, since the lowest states are too close to rank with confidence.", "The crystal comes out as a metal with its U, which suits insulators: a U favours moments, and an order of charges or orbitals that would open a gap can be missed."]}, "run_times": {"this_property": ["HSE06 single point with band energies, 6 runs (28 atoms, 48 k-points, bands at 1 k-point, spin-polarised): 3.3 to 31 min each on 32 vCPUs, summing to 72 min.", "PBEsol+U single point, 6 runs (28 atoms, 8 k-points, spin-polarised): 17 to 48 s each on 4 vCPUs (Intel Xeon), summing to 3.0 min.", "PBEsol+U search for the lowest filling of the orbitals, 2 runs (28 atoms, 8 k-points, spin-polarised, light settings): 19 to 32 min each on 4 vCPUs (Intel Xeon).", "PBEsol+U single point (28 atoms, 8 k-points, spin-polarised): 24 s on 4 vCPUs (Intel Xeon).", "PBEsol+U single point (28 atoms, 8 k-points, spin-polarised): 12 s on 16 vCPUs (Intel Xeon).", "Together these used 42 vCPU-hours."]}}